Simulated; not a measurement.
{"formula": "La2Fe3Ni", "space_group": "R-3m", "property": "Bader charges", "method": {"name": "r²SCAN, with Bader's analysis of the density", "program": "our DFT code", "known_error": "In our tests on over 100 crystals, our DFT code's and VASP's mean charges of an element differed by 0.01 e in the median, and by about 0.3 e at most, in perchlorates, where our DFT code's match a calculation with all the electrons."}, "notes": ["A Bader charge is not an oxidation state: in a salt it's usually smaller, and in an alloy it also counts how the atoms share the space.", "Our own script averages the atoms' charges, and gives any maximum of the density on a bond between two like atoms of a non-metal or metalloid to those atoms.", "Electrons between the atoms, as in an electride, count as an atom's unless the density has a maximum there.", "The remaining notes are on the crystal's structure and ground state.", "r²SCAN puts the magnetic metals Cr, Fe and Co too low in energy beside many of their compounds, so one that has been made can seem unstable, most of all where that element is among its competing phases.", "r²SCAN can give a metal moments that are too large, or that the real one lacks, and can choose the wrong order."], "values": {"mean_charges_e": {"La": 1.0, "Fe": -0.39, "Ni": -0.83}, "mean_basin_volumes_Å3": {"La": 20.8, "Ni": 16.9, "Fe": 16.1}}, "structure": {"cell": {"a": 5.193, "c": 13.714}, "sites": [["La", "6c", 0, 0, 0.3763], ["Ni", "3a", 0, 0, 0], ["Fe", "9d", 0.5, 0, 0.5]], "relaxed_in": "r²SCAN", "starting_structure": "a guess, made by putting other elements into a known structure and scaling its cell"}, "ground_state": {"method": "r²SCAN", "program": "our DFT code", "energy_above_hull_meV_per_atom": 238, "magnetic_order": "antiferromagnetic"}, "run_times": {"this_property": ["Our DFT code, r²SCAN single point with Bader charges (12 atoms, 512 k-points, spin-polarised): 35 s on 16 vCPUs (AMD EPYC)."]}}